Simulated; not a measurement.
{"formula": "Ba3Sr3Sb4As2", "space_group": "P-62m", "property": "second-order optical susceptibility", "method": {"name": "r²SCAN perturbation theory to third order, for the electrons at low frequency with the ions held, on the structure from r²SCAN+rVV10", "program": "The DFT code, with our own scripts for the figures over directions", "known_error": "The error of these figures isn't known, since our tests against measurement counted no such run."}, "notes": ["The response has local fields but no excitons, and keeps r²SCAN's own gap, which is about 0.3 eV on its k-mesh, though a mesh can miss the band edges.", "If spin–orbit coupling, which this response leaves out, makes the real gap narrower than r²SCAN's is without it, the electrons' response is probably larger, and if it closes or inverts the gap these values don't hold.", "The remaining notes are on the crystal's structure and ground state.", "With spin–orbit coupling a gap in r²SCAN+rVV10 is usually too narrow, so it needn't be nearer the real one than the gap without."], "caution": "Some of these results are doubtful; see the notes after them.", "structure": {"cell": {"a": 8.854, "c": 6.619}, "sites": [["Ba", "3f", 0.298, 0, 0], ["Sr", "3g", 0.6628, 0, 0.5], ["Sb", "4h", "1/3", "2/3", 0.2247], ["As", "2e", 0, 0, 0.3119]], "relaxed_in": "r²SCAN+rVV10", "starting_structure": "a calculated one from the Open Quantum Materials Database"}, "values": {"powder_d_pm_per_V": null, "largest_d_with_pump_and_harmonic_polarised_alike_pm_per_V": null}, "ground_state": {"method": "r²SCAN+rVV10", "program": "dft", "energy_above_hull_meV_per_atom": 30, "magnetic_order": "none"}, "notes_on_the_results": {"notes": ["This run failed a check, so its figures are only in these notes, as calculated, and aren't given as values. In r²SCAN+rVV10 the gap is only 0.22 eV, under our limit of 0.3 eV, below which a response of third order may be far off.", "d = χ⁽²⁾/2 in pm/V, with x along a and z along c: d₁₁ = −24.6, and symmetry gives the rest.", "Kurtz and Perry's root mean square over orientations, as for a powder, is 17.0 pm/V. With the pump and its harmonic polarised alike, d reaches 24.6 pm/V, along a.", "The electrons' refractive index at low frequency is 2.561 for light polarised across c and 4.002 along it. Miller's ratio, the powder's d over the cube of the mean susceptibility of 8.71, is 0.026 pm/V.", "The remaining notes are on the crystal's structure and ground state.", "In r²SCAN+rVV10, a gap as narrow as this crystal's is often half the real one, or less."]}, "run_times": {"this_property": ["r²SCAN DFPT Raman tensors and χ⁽²⁾ with their ground state (12 atoms, 36 k-points, 360-point k-mesh for the density and further k-points of its own for the field's response): 19 min on 16 vCPUs (AMD EPYC)."]}}